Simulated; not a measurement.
{"series": "Permittivity and gap: rutile TiO₂ with n times 1 Zr for Ti, in the lowest arrangement found, stress-free", "what_changes": "the share", "about": "These values are gathered from the members' own records, and the series may have further members that aren't given here. A pair of members is compared in the methods that have both. The methods disagree on it if two put it in opposite orders, each by more than any stated margin, and it's otherwise too close to tell if one is within that margin. Signs are counted likewise. A percentage is null where the mean size is within the margin. Agreement between methods doesn't show that they're right.", "quantities": [{"quantity": "1000 over the mean static permittivity"}, {"quantity": "the permittivity between fields of ±1 MV/cm along the most polarisable axis", "methods_and_checks": [{"for": ["n = 0"], "about": "DFT in VASP at 0 K, in small ordered cells, from structures that the learned potential PET-MAD proposed. Each functional has its own relaxations. Of the checks against measurements that bear on such cells, r²SCAN+rVV10 passed none and missed 1, as the members' records say."}, {"for": ["n = 1 in 16 formula units, Ti₁₅ZrO₃₂", "n = 1 in 8 formula units, Ti₇ZrO₁₆"], "about": "DFT in VASP at 0 K, in small ordered cells, from structures that the learned potential PET-MAD proposed. Each functional has its own relaxations. Of the checks against measurements that bear on such cells, r²SCAN+rVV10 passed none and missed 1, as the members' records say. A doped cell is one arrangement in one shape of cell, either of which can decide the sign of a change."}], "members": [{"member": "n = 0", "note": "Its own record lists a doubt.", "PBEsol": 415.0, "LDA": 272.0}, {"member": "n = 1 in 16 formula units, Ti₁₅ZrO₃₂", "note": "Its own record lists a doubt.", "PBEsol": 287.0, "LDA": 197.0}, {"member": "n = 1 in 8 formula units, Ti₇ZrO₁₆", "PBEsol": 250.0, "LDA": 202.0}], "agreement": {"margin": 8.2, "all methods": {"on_each_member's_sign": {"agree": 3, "disagree": 0}, "on_each_pair's_order": {"agree": 2, "disagree": 0, "too_close_to_tell": 1}}}}, {"quantity": "the gap, in eV", "methods_and_checks": [{"for": ["n = 0"], "about": "DFT in VASP at 0 K, in small ordered cells, from structures that the learned potential PET-MAD proposed. Each functional has its own relaxations, but for the hybrids and any G₀W₀, which are on the r²SCAN+rVV10 structures. Of the checks against measurements that bear on such cells, HSE06 passed 1 and missed none, as the members' records say."}, {"for": ["n = 1 in 16 formula units, Ti₁₅ZrO₃₂", "n = 1 in 8 formula units, Ti₇ZrO₁₆"], "about": "DFT in VASP at 0 K, in small ordered cells, from structures that the learned potential PET-MAD proposed. Each functional has its own relaxations, but for the hybrids and any G₀W₀, which are on the r²SCAN+rVV10 structures. Of the checks against measurements that bear on such cells, HSE06 passed 1 and missed none, as the members' records say. A doped cell is one arrangement in one shape of cell, either of which can decide the sign of a change."}], "members": [{"member": "n = 0", "note": "Its own record lists a doubt.", "PBEsol": 1.87, "LDA": 1.84, "HSE06": 3.4, "dielectric-dependent hybrid": 3.0, "G₀W₀": 3.56}, {"member": "n = 1 in 16 formula units, Ti₁₅ZrO₃₂", "note": "Its own record lists a doubt.", "PBEsol": 1.91, "LDA": 1.87, "HSE06": 3.41, "dielectric-dependent hybrid": 3.04}, {"member": "n = 1 in 8 formula units, Ti₇ZrO₁₆", "PBEsol": 1.99, "LDA": 1.94, "HSE06": 3.53, "dielectric-dependent hybrid": 3.23}], "agreement": {"margin": 0.02, "all methods": {"on_each_member's_sign": {"agree": 3, "disagree": 0}, "on_each_pair's_order": {"agree": 2, "disagree": 0, "too_close_to_tell": 1}}}}]}